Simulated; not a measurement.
{"fragment": "OH", "formula": "HO", "covered_by": "Me-amd*, 4 in the cell, or 2.5 a nm²", "abbreviations": {"Me-amd": "N,N'-dimethylacetamidinate, C4H9N2"}, "face": "Rh(111)", "about": "Part of a network of reactions for the thermal atomic layer deposition of Rh on itself. The slab was cut from the crystal at rev-vdW-DF2's lattice (a = 3.811 Å), and is 6.6 Å thick, with its lowest 50% of atoms held. In rev-vdW-DF2's tests of this slab with Cl, CO and an adatom, a finer k-mesh than the energies' moved an energy of adsorption by up to 0.01 eV (0.6%), a wider cell (where the site was the same) by 0.04 eV (2.1%), and more held layers by 0.06 eV (3.0%), where the percentages are of those energies' mean size. The clean slab has no moment in rev-vdW-DF2, but r²SCAN+rVV10 has a magnetic state that is 3 meV an atom lower, which isn't used.", "method": "Plane-wave PAW DFT in our DFT code. rev-vdW-DF2 made the structures and vibrations, from starts that learned potentials proposed, and r²SCAN+rVV10, optB88-vdW and RPBE are single points on those structures. optB88-vdW is close kin to rev-vdW-DF2, so their agreement shows little. RPBE has no dispersion, so it binds large fragments too weakly, to the slab and to each other. A star marks what is adsorbed. Energies are electronic, with no zero-point energy unless they say so. PET-MAD ran with D3 dispersion. The slab is Rh100, with its lowest 50 atoms held, in a cell of 1.57 nm² by 25 Å, with a dipole correction. Its k-mesh is 2×2 shifted for structures and 3×3 for energies, which are extrapolated from a Gaussian smearing of 0.2 eV. Each energy had a search for lower electronic states. rev-vdW-DF2's also tested for a magnet, and the other methods have spin only where it found one. In a bond or a structure the slab's atoms are marked (s) and the layer's (l), and z is from the slab's highest atom under the layer alone. Atoms count as bonded within 1.22 times the sum of their covalent radii plus 0.1 Å, and hollows of different stacking aren't told apart. Wavenumbers are with the slab held still, so by the reduced mass the stretch of a bond to one of its atoms is too low, by up to about half where that atom is much the lighter. The layer is held still too, so the stretch of a heavy atom's bond to one of its light atoms can be several times too low. The layer's copies are spectators, and whatever the equation names is added to them. Every structure has that same count, which stay whole on the slab but are arranged anew, and its energy is taken against the layer alone, as its own search arranged it, which needn't be the lowest way. What is added can squeeze the spectators into the rest of a small cell, which can cost more than on a wide face at this coverage. Only a metal atom that is added, bare or in a complex, may bond to spectators, and not if one of its ligands is their like. Any other bond to one counts as another species, and so as another step. Whether such a layer would form, or last at a process's temperature, isn't tested here.", "the_layer_alone_in_rev-vdW-DF2": {"copies_by_their_bonds": {"N to 1 Rh (×2)": 4}}, "known_errors": ["Against 9 binding energies of H, O and small molecules on Ru, Rh and Ir, derived from measurements, the mean absolute error was 0.33 eV (29% of the mean size) in rev-vdW-DF2, 0.49 (43%) in r²SCAN+rVV10, 0.33 (29%) in optB88-vdW and 0.29 (25%) in RPBE. In rev-vdW-DF2, all of them were too strong. RPBE's error is mostly that of NH₃ and two alkanes, which it binds too weakly or not at all. In rev-vdW-DF2, 7 differences between them of over 0.2 eV (0.61 on average) were 25% off, and 100% had the right sign. So rev-vdW-DF2 missed our pass mark (0.2 eV and 25%, with differences under 50% off and 85% right in sign). Trends between faces are barely tested. No measured case had a halogen, a precursor or a large ligand, or was on Mo or a compound.", "That check is of clean faces. Among spectators only two values were checked, water's binding among O on Ru and CO's barrier to burning among O on Rh (with 0.44 of a layer, against the measured 0.5), and the mean absolute error was 0.18 eV (20% of the mean size) in rev-vdW-DF2, 0.33 (37%) in r²SCAN+rVV10, 0.18 (21%) in optB88-vdW and 0.27 (30%) in RPBE. These are too few for a pass.", "A lower arrangement may exist. A fragment that is no step's reactant has seldom had such a start.", "Of 161 random states and tops on covered faces, a search twice as long from another seed found one lower by over 0.1 eV for 29 (18%), by 1.12 eV at most, and only a higher one for 25. It found one for 1 of the 2 that had none.", "In 14 random cases with no spin in the narrower cells, VASP's r²SCAN+rVV10 gave the saddles' heights over their two ends within 0.008 eV of this program's on average (1.0% of their mean size), and 0.04 eV at worst."], "search": "The learned potential PET-MAD relaxed 73 starts, and then 32 changes to the lowest. Some were set aside, as a spectator broke up (7 starts). Another learned potential relaxed the lowest again. DFT relaxed 4 of the proposed structures.", "reaction": "H2O(g) → OH* + 0.5 H2(g)", "its_energy_eV": {"covered": {"rev-vdW-DF2": -0.06, "r²SCAN+rVV10": -0.19, "optB88-vdW": -0.13, "RPBE": 0.51, "range": "0.70 eV, 315% of their mean size (0.13 eV without RPBE)", "signs": "differ, but only by RPBE's"}, "clean": {"rev-vdW-DF2": -0.02, "r²SCAN+rVV10": -0.18, "optB88-vdW": -0.05, "RPBE": 0.53}}, "rise_from_the_clean_face_eV": {"rev-vdW-DF2": -0.04, "r²SCAN+rVV10": -0.01, "optB88-vdW": -0.08, "RPBE": -0.02, "range": "0.07 eV, of values near zero (0.07 eV without RPBE)", "signs": "too near zero to tell"}, "in_rev-vdW-DF2": {"bonded": "O to 2 Rh", "bonded_on_the_clean_face": "O to 3 Rh", "bonds_to_the_slab_Å": {"O1–Rh(s)": [2.15, 2.16]}, "own_bonds_Å": {"O1–H2": 0.98}, "bader_charge_e": -0.48, "bader_charges_e": {"O1": -0.99, "H2": 0.51}, "work_function_eV": {"the_layer_alone": 3.09, "with_it": 3.11}, "wavenumbers_cm-1": "166 205 359 627 695 3494", "to_the_nearest_spectators_Å": ["O1–H(l) 2.53", "O1–H(l) 2.83", "H2–N(l) 2.97"], "structure_Å": "O1 0.00 0.00 1.61; H2 0.81 0.45 1.93; Rh(s) 0.59 -1.20 -0.09; Rh(s) -0.73 1.10 -0.08; H(l) -0.65 -1.90 3.15; H(l) -1.78 1.61 3.10; N(l) 3.38 -1.02 2.03"}, "notes": ["Some of the clean face's values are from a cell of another width."], "run_times": ["a search for a fragment's layers with the learned potential PET-MAD (220 atoms): 6,507 s on 16 vCPUs (AMD EPYC).", "anneals by molecular dynamics, and relaxations with a learned potential, and not DFT (160 atoms): 91 s on one shared H100.", "relaxations with a learned potential, and not DFT, 2 runs (160 to 162 atoms): 2 to 3 s each on one shared H100.", "rev-vdW-DF2 relaxation of a slab in our DFT code, 8 runs (160 to 162 atoms): 285 to 1,146 s each on 16 vCPUs (AMD EPYC, Intel Xeon).", "rev-vdW-DF2 single point on a slab in our DFT code, with a search for lower electronic states, 3 runs (160 to 162 atoms): 145 to 1,637 s each on 16 vCPUs (AMD EPYC, Intel Xeon).", "a search for a fragment's poses with the learned potential PET-MAD (102 atoms): 119 s on 16 vCPUs (AMD EPYC).", "a search for a fragment's poses among spectators with the learned potential PET-MAD (162 atoms): 658 s on 16 vCPUs (Intel Xeon).", "r²SCAN+rVV10 single point on a slab in our DFT code, with a search for lower electronic states, 2 runs (160 to 162 atoms): 426 to 1,441 s each on 16 vCPUs (AMD EPYC, Intel Xeon).", "optB88-vdW single point on a slab in our DFT code, with a search for lower electronic states, 2 runs (160 to 162 atoms): 116 to 123 s each on 16 vCPUs (AMD EPYC).", "RPBE single point on a slab in our DFT code, with a search for lower electronic states, 2 runs (160 to 162 atoms): 169 to 175 s each on 16 vCPUs (AMD EPYC, Intel Xeon).", "rev-vdW-DF2 force constants of an adsorbate by finite differences in our DFT code (162 atoms): 655 s on 16 vCPUs (AMD EPYC)."]}